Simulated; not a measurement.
{"series": "RuH2(PF3)4* → RuH2(PF3)3* + PF3* on Ru(0001)", "what_changes": "the layer that covers the face", "about": "These values are gathered from the members' own records, and the series may have further members that aren't given here. A pair of members is compared in the methods that have both. The methods disagree on it if two put it in opposite orders, each by more than any stated margin, and it's otherwise too close to tell if one is within that margin. Signs are counted likewise. A percentage is null where the mean size is within the margin. Agreement between methods doesn't show that they're right.", "quantities": [{"quantity": "the top above the free molecule, in eV", "methods_and_checks": ["Plane-wave PAW DFT. rev-vdW-DF2 made the structures and vibrations, from starts that learned potentials proposed, and r²SCAN+rVV10, optB88-vdW and RPBE are single points on those structures. optB88-vdW is close kin to rev-vdW-DF2, so their agreement shows little. RPBE has no dispersion, so it binds large fragments too weakly, to the slab and to each other. A star marks what is adsorbed. Energies are electronic, with no zero-point energy unless they say so. PET-MAD ran with D3 dispersion. A covered cell keeps its whole layer, and no barrier to getting through that is counted. Against 15 barriers of small molecules on Ru, Rh, Ir and NiAl, derived from measurements (three are those of functionals that match molecular beams, one of them RPBE), the mean absolute error was 0.41 eV (46% of the mean size) in rev-vdW-DF2, 0.50 (55%) in r²SCAN+rVV10, 0.35 (39%) in optB88-vdW and 0.16 (18%) in RPBE. On average rev-vdW-DF2 put the 7 from the gas 0.56 eV (77%) too low, the 5 splittings on the surface 0.29 eV (31%) too low and the 3 recombinations 0.28 eV (22%) too high. In rev-vdW-DF2, 29 differences between them of over 0.2 eV (0.87 on average) were 58% off, and 86% had the right sign. So rev-vdW-DF2 missed our pass mark (0.2 eV and 25%, with differences under 50% off and 85% right in sign). RPBE met it. Trends between faces are barely tested. No measured case had a halogen, a precursor or a large ligand, or was on Mo or a silicide. That check is of clean faces. Among spectators only two values were checked, water's binding among O on Ru and CO's barrier to burning among O on Rh (with 0.44 of a layer, against the measured 0.5), and the mean absolute error was 0.18 eV (20% of the mean size) in rev-vdW-DF2, 0.33 (37%) in r²SCAN+rVV10, 0.18 (21%) in optB88-vdW and 0.27 (30%) in RPBE. These are too few for a pass."], "members": [{"member": "PF3*, 3 in the cell, or 1.9 a nm²", "note": "On the lowest proposed path DFT found no saddle, and its start relaxed straight to the products. Its own record lists doubts.", "r²SCAN+rVV10": -3.36, "optB88-vdW": -2.55, "RPBE": 0.62}, {"member": "CO*, 9 in the cell, or 5.7 a nm²", "note": "The Ru–P distance is already 2.98 Å in the minimum before this saddle, which is past what counts as a bond. Its own record lists doubts.", "rev-vdW-DF2": -1.73, "r²SCAN+rVV10": -2.52, "optB88-vdW": -1.72, "RPBE": 1.9}, {"member": "NH*, 9 in the cell, or 5.7 a nm²", "note": "On the lowest proposed path DFT found no saddle, and its start relaxed straight to the products. Its own record lists doubts.", "r²SCAN+rVV10": -2.98, "optB88-vdW": -2.32, "RPBE": 0.52}, {"member": "O*, 12 in the cell, or 7.5 a nm²", "note": "The Ru–P distance is already 3.22 Å in the minimum before this saddle, which is past what counts as a bond. Its own record lists doubts.", "rev-vdW-DF2": -0.83, "r²SCAN+rVV10": -1.53, "optB88-vdW": -0.94, "RPBE": 1.73}, {"member": "H*, 16 in the cell, or 10.1 a nm²", "note": "On the lowest proposed path DFT found no saddle, and its start relaxed straight to the products. Its own record lists doubts.", "r²SCAN+rVV10": -2.09, "optB88-vdW": -1.51, "RPBE": 1.01}]}]}